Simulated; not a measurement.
{"formula": "Sr7Mn7O20", "space_group": "P2/m", "property": "effective masses", "method": {"name": "r²SCAN+U without spin–orbit coupling or phonons, as the bare bands' conductivity masses, averaged over each edge's carriers at 300 K", "program": "The DFT code and BoltzTraP2 26.3.1", "known_error": "We have no test on magnets, whose masses depend strongly on the functional and the U."}, "notes": ["A carrier's mass is the harmonic mean over directions.", "The distance to the next band is the least at one k-point, among the states within 0.1 eV of the edge.", "The moments are held in their order, which a real crystal may have lost at 300 K. Another order, even of nearly the same energy, can halve or double a heavy mass.", "The calculated cell is nearly 14 copies of a smaller one. That folds the bands, so the next band can be the same one, brought from another wavevector.", "These masses can depend strongly on the U, and with the same U two codes differed by a quarter in one of our tests. Real carriers in such a crystal may hop as small polarons, which are left out.", "The remaining notes are on the crystal's structure and ground state.", "In our tests on oxides, the gap in r²SCAN with a U missed measured ones by 0.5 eV on average, and was about as often too wide as too narrow.", "r²SCAN+U can choose the wrong magnetic order, or give one to a crystal that really has none."], "caution": "Some of these results are doubtful; see the notes after them.", "structure": {"cell": {"a": 8.52, "b": 3.798, "c": 12.201, "beta": 98.78}, "sites": [["Sr", "1a", 0, 0, 0], ["Sr", "2m", 0.1449, 0, 0.7164], ["Sr", "2m", 0.2668, 0, 0.4222], ["Sr", "2m", 0.4263, 0, 0.1415], ["Mn", "1f", 0, 0.5, 0.5], ["Mn", "2n", 0.1405, 0.5, 0.2133], ["Mn", "2n", 0.2865, 0.5, 0.9291], ["Mn", "2n", 0.4289, 0.5, 0.6443], ["O", "1c", 0, 0, 0.5], ["O", "1e", 0.5, 0.5, 0], ["O", "2m", 0.1391, 0, 0.2157], ["O", "2m", 0.2854, 0, 0.9309], ["O", "2m", 0.4386, 0, 0.624], ["O", "2n", 0.0543, 0.5, 0.3543], ["O", "2n", 0.0703, 0.5, 0.862], ["O", "2n", 0.2202, 0.5, 0.0796], ["O", "2n", 0.2219, 0.5, 0.5595], ["O", "2n", 0.3513, 0.5, 0.2976], ["O", "2n", 0.355, 0.5, 0.7891]], "relaxed_in": "r²SCAN+U (U = 1.7 eV on Mn)", "starting_structure": "a calculated one from the Materials Project"}, "values": {"electron_mass_mₑ": 0.95, "electron_masses_by_direction_mₑ": {"at 16° from c": 0.54, "along b": 0.83, "at 16° from the normal to the bc plane": 9.0}, "electron_density_of_states_mass_mₑ": 1.4, "effective_density_of_conduction_states_at_300_K_per_cm3": 4.2e+19, "distance_to_the_next_conduction_band_of_its_spin_eV": 0.15, "hole_mass_mₑ": 1.7, "hole_masses_by_direction_mₑ": {"along b": 0.94, "at 17° from the normal to the bc plane": 1.6, "at 17° from c": 25}, "hole_density_of_states_mass_mₑ": 2.4, "effective_density_of_valence_states_at_300_K_per_cm3": 9.6e+19, "distance_to_the_next_valence_band_of_its_spin_eV": 0.03}, "ground_state": {"method": "r²SCAN+U", "program": "dft", "energy_above_hull_meV_per_atom": 23, "magnetic_order": "antiferromagnetic"}, "notes_on_the_results": {"notes": ["The gap of these bands, 0.87 eV, is well under HSE06's, 1.82, but HSE06 can overstate the gaps of such compounds, so either may be the nearer."]}, "run_times": {"this_property": ["r²SCAN+U single point with band energies, 9 runs (68 atoms, 60 k-points, spin-polarised): from 75 s (bands at 31 k-points) to 4.8 min (bands at 160 k-points) on 16 vCPUs (AMD EPYC), summing to 29 min.", "BoltzTraP2, band interpolation and Boltzmann transport (68 atoms, 34 bands, 474 irreducible k-points): 8 s on 4 vCPUs (AMD EPYC).", "Together these used 7.7 vCPU-hours."]}}